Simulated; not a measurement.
{"material": "amorphous SiO₂/largely crystalline HfO₂ with an oxide layer of 75% Ta and 25% Y", "family": "dipole layers between amorphous silica and largely crystalline hafnia", "design": {"dopant": "Ta", "codopant": "Y", "share": 25}, "added_cations_1e14_per_cm2": {"Ta": 5.44, "Y": 1.81}, "method": "Learned potentials made this structure. NEP89 quenched the two films, and PET-MAD relaxed them, and then, with every mass set to 25 u, melted the middle of the stack at 5000 K, held it at 3200 K for 4.5 ps, cooled it to 1400 K in 9 ps and then to 100 K, and relaxed it. r²SCAN at 500 eV (PAW, Γ point, dipole correction) then relaxed it for up to 12 steps, towards 0.12 eV/Å. Atoms tagged 0 stayed where the potentials put them, and those tagged 2 moved as one body. The undoped stacks' and crystalline oxides' values were calculated beforehand in the DFT code, with the same PAW files. A threshold shift is the vacuum step of a blank, which is the same stack with a layer of HfO₂, less this stack's.", "check_against_measurements": "This method missed its check: for six elements, differences between mean shifts were 0.32 V off, where 0.25 was allowed and predicting no change gives 0.44. That supports a large change's direction, and not its size. The other quantities are unchecked. Measured with Y alone, in other stacks: −0.14 V for 0.1 nm of its oxide, and −0.22 V for 0.7 nm (Zheng et al., IEEE Transactions on Electron Devices, 2022).", "limits": "There is no silicon channel, gate metal or fixed charge, and the layer was put at the interface by hand. The potentials have no explicit long-range electrostatics. PET-MAD's energies favour large dipoles more than r²SCAN's do, so it probably exaggerates differences between layers. The slab's free faces can set its gap. The melt's height is fixed by an assumed volume for each oxide, which the added thickness mostly repeats.", "note": "This is one small glass. Its step scatters from glass to glass by 0.6 to 1.2 V, depending on the layer, so only the mean of many is a prediction. A state's shares are as the DFT code divides it among the atoms, and another division would give other shares.", "zero_of_the_shifts": "The blank only adds HfO₂ to HfO₂, which should shift nothing, yet its vacuum step lies 0.26 ± 0.05 V from that of the stack with no layer, for an unknown cause. So the zero of these shifts is unsure by about that much, and those from the blank were mostly more negative than the measured ones. This layer's mean shift is negative from the blank and positive from the stack with no layer, so the calculation doesn't show which way it moves a threshold.", "threshold_shift_of_all_cells_V": {"mean": -0.207, "standard_error": 0.069, "cells": 126, "mean_from_the_stack_with_no_layer": 0.056}, "r2SCAN": {"vacuum_step_hafnia_less_silica_eV": -1.04, "slab_gap_eV": 3.951, "highest_filled_state_shares": {"Si": 0.0, "O": 0.95, "Hf": 0.05, "Ta": 0.0, "Y": 0.0}, "lowest_empty_state_shares": {"Si": 0.0, "O": 0.35, "Hf": 0.16, "Ta": 0.47, "Y": 0.02}, "threshold_shift_V": -0.792, "largest_force_left_eV_per_angstrom": 0.051, "dopants": {"Ta": {"effective_coordination_number": 5.1, "oxygen_bond_angstrom": 1.929, "share_of_its_oxygens_on_Si": 0.33, "share_of_its_oxygens_on_Hf": 0.41}, "Y": {"effective_coordination_number": 6.31, "oxygen_bond_angstrom": 2.3, "share_of_its_oxygens_on_Si": 0.31, "share_of_its_oxygens_on_Hf": 0.62}}, "Si_O_Si_bridges": 42, "oxygens_on_one_Si": 12, "O_O_bonds": 0}, "structure_from_the_learned_potentials": {"cell_angstrom": [10.5, 10.5, 30.0], "elements": "Si O O O O Si O Si O O O O O O O O Si O O O O Si Si O Si Si Si Si O O O O O O O O O Si O O O Si Si O O O Si O Si Si Si Si O O Si O O O O O O O Si Si O O Si Si O Si O O Hf O O O Hf O O Hf O Hf Hf Hf O O O Hf Hf Hf O O O O O O O O O O O Hf O Hf Hf O O O Hf Hf O Hf O Hf O O O O O Hf Hf O O O O O Hf O O O O Hf Hf O Hf O O O O O O O Hf Hf Ta O O O O O O O O O Ta Y O Ta O Y Ta O Ta O O Ta O O O O", "tags": "11111001100110100000000001110111011111111100100110011011011010110000000121211111112121121212121212212222112111111121222221222111221221112222122211111111111111111111111111", "positions_angstrom": [[2.732, 0.271, 11.286], [5.703, 2.898, 10.792], [0.093, 3.977, 11.177], [4.121, 10.315, 10.631], [3.038, 1.858, 11.439], [8.188, 0.898, 6.981], [1.486, 5.811, 5.332], [10.199, 1.824, 13.509], [6.422, 7.804, 12.014], [5.612, 6.841, 7.329], [10.018, 4.666, 8.592], [9.897, 1.649, 11.918], [6.027, 1.471, 14.653], [2.063, 1.444, 7.952], [8.453, 9.114, 10.805], [3.98, 1.221, 6.004], [5.26, 0.381, 6.574], [0.76, 6.857, 7.648], [5.217, 0.581, 8.175], [10.128, 4.132, 6.085], [8.543, 2.496, 7.308], [6.962, 6.324, 8.127], [1.515, 7.2, 6.242], [6.756, 0.891, 6.169], [4.861, 9.972, 9.283], [2.853, 5.559, 11.047], [9.726, 2.678, 10.662], [5.197, 3.397, 17.163], [9.312, 0.175, 6.007], [0.575, 0.683, 14.224], [6.458, 5.144, 11.857], [3.595, 4.178, 10.76], [3.102, 7.544, 6.455], [7.492, 9.856, 13.389], [9.669, 3.322, 16.107], [2.395, 10.022, 12.631], [6.244, 9.418, 9.833], [0.571, 4.54, 12.612], [1.573, 10.486, 10.186], [10.349, 1.802, 9.408], [6.581, 5.272, 9.369], [4.522, 2.099, 14.536], [1.259, 4.335, 6.046], [4.125, 8.691, 8.59], [1.802, 5.859, 9.827], [7.865, 5.227, 7.262], [2.407, 1.551, 6.322], [2.718, 5.878, 15.611], [5.539, 6.457, 12.218], [0.943, 5.465, 8.469], [9.067, 4.085, 7.341], [7.724, 9.169, 9.325], [4.27, 2.989, 15.872], [0.387, 9.993, 7.871], [7.766, 8.683, 12.245], [0.625, 3.239, 13.66], [1.448, 0.438, 5.626], [10.18, 5.594, 13.421], [4.479, 3.009, 13.181], [7.754, 7.709, 8.56], [8.21, 3.334, 10.463], [8.077, 10.421, 8.326], [6.77, 4.153, 10.578], [4.24, 2.939, 11.555], [0.643, 8.482, 5.689], [5.111, 9.277, 6.25], [0.287, 9.986, 6.248], [4.492, 8.036, 7.133], [2.027, 2.975, 5.588], [0.948, 0.635, 8.873], [1.867, 4.512, 7.549], [7.662, 6.668, 17.169], [8.416, 9.775, 23.129], [6.626, 2.566, 17.327], [4.535, 9.768, 24.615], [5.953, 8.413, 19.101], [9.936, 0.828, 20.521], [8.703, 9.75, 21.054], [1.707, 4.601, 18.273], [2.161, 6.342, 19.19], [4.115, 5.713, 18.801], [4.534, 7.928, 20.566], [0.581, 1.014, 24.226], [1.846, 9.717, 18.534], [7.3, 1.026, 22.846], [8.69, 6.279, 21.037], [3.546, 8.649, 14.71], [5.832, 1.021, 24.24], [5.95, 6.42, 18.302], [3.173, 6.259, 23.135], [3.86, 9.794, 21.096], [1.726, 9.761, 24.654], [6.734, 4.514, 19.148], [4.535, 6.263, 24.617], [0.749, 7.729, 18.279], [1.727, 6.259, 24.654], [8.582, 0.842, 18.902], [6.98, 6.275, 24.668], [1.73, 2.76, 24.653], [1.817, 9.874, 16.527], [4.585, 4.519, 22.652], [0.583, 8.012, 24.231], [4.581, 1.016, 22.654], [0.582, 4.512, 24.23], [2.111, 2.662, 18.996], [3.086, 0.78, 19.043], [4.538, 2.771, 24.609], [5.835, 2.763, 20.866], [7.216, 2.482, 19.435], [9.83, 7.95, 20.556], [0.662, 6.206, 20.537], [4.479, 1.146, 20.524], [3.288, 6.256, 21.019], [9.807, 4.593, 20.356], [9.828, 1.026, 22.642], [3.285, 2.845, 20.876], [9.832, 8.02, 22.647], [4.585, 8.011, 22.657], [9.785, 9.775, 24.6], [5.832, 4.521, 24.242], [8.418, 6.275, 23.135], [3.087, 8.215, 19.12], [7.303, 8.023, 22.849], [6.981, 2.772, 24.662], [6.978, 9.772, 24.659], [4.985, 7.422, 16.794], [4.885, 4.557, 20.463], [5.842, 6.352, 20.56], [2.054, 1.011, 22.838], [9.786, 6.269, 24.608], [8.614, 2.71, 20.98], [8.416, 2.776, 23.131], [3.171, 9.762, 23.136], [6.856, 9.997, 16.453], [7.217, 9.799, 18.38], [9.524, 5.655, 18.532], [9.83, 4.523, 22.646], [2.058, 8.01, 22.845], [7.303, 4.528, 22.851], [2.054, 4.511, 22.84], [0.666, 9.577, 20.332], [9.788, 2.771, 24.602], [5.834, 8.019, 24.244], [3.171, 2.763, 23.132], [9.524, 7.235, 17.414], [10.254, 6.041, 15.974], [5.764, 4.875, 16.762], [9.09, 0.633, 16.275], [8.799, 8.5, 18.765], [0.579, 0.974, 18.766], [0.624, 2.963, 20.337], [6.095, 0.668, 19.398], [1.036, 8.313, 14.146], [9.306, 8.336, 15.801], [9.927, 1.884, 17.345], [8.047, 4.474, 17.029], [1.984, 5.317, 12.411], [7.567, 0.456, 14.932], [8.684, 1.812, 14.105], [1.233, 4.313, 16.001], [10.07, 7.307, 14.366], [3.399, 0.958, 14.615], [2.124, 10.025, 14.595], [9.061, 3.206, 18.551], [4.3, 3.171, 18.524], [4.13, 6.993, 15.247], [1.32, 2.38, 17.027], [8.859, 7.794, 13.021], [4.103, 6.578, 11.389], [5.187, 6.334, 13.802]]}, "structure_after_r2SCAN": {"cell_angstrom": [10.5, 10.5, 30.0], "elements": "Si O O O O Si O Si O O O O O O O O Si O O O O Si Si O Si Si Si Si O O O O O O O O O Si O O O Si Si O O O Si O Si Si Si Si O O Si O O O O O O O Si Si O O Si Si O Si O O Hf O O O Hf O O Hf O Hf Hf Hf O O O Hf Hf Hf O O O O O O O O O O O Hf O Hf Hf O O O Hf Hf O Hf O Hf O O O O O Hf Hf O O O O O Hf O O O O Hf Hf O Hf O O O O O O O Hf Hf Ta O O O O O O O O O Ta Y O Ta O Y Ta O Ta O O Ta O O O O", "tags": "11111001100110100000000001110111011111111100100110011011011010110000000121211111112121121212121212212222112111111121222221222111221221112222122211111111111111111111111111", "positions_angstrom": [[2.702, 0.299, 11.186], [5.679, 2.833, 10.595], [-0.008, 4.002, 11.152], [4.128, 10.329, 10.628], [2.927, 1.905, 11.128], [8.188, 0.898, 6.981], [1.486, 5.811, 5.332], [10.141, 1.734, 13.382], [6.397, 7.698, 11.837], [5.612, 6.841, 7.329], [10.018, 4.666, 8.592], [9.908, 1.596, 11.78], [5.968, 1.526, 14.442], [2.063, 1.444, 7.952], [8.465, 9.095, 10.762], [3.98, 1.221, 6.004], [5.26, 0.381, 6.574], [0.76, 6.857, 7.648], [5.217, 0.581, 8.175], [10.128, 4.132, 6.085], [8.543, 2.496, 7.308], [6.962, 6.324, 8.127], [1.515, 7.2, 6.242], [6.756, 0.891, 6.169], [4.861, 9.972, 9.283], [2.868, 5.5, 10.968], [9.695, 2.674, 10.587], [4.85, 3.731, 16.882], [9.312, 0.175, 6.007], [0.486, 0.606, 14.119], [6.385, 5.027, 11.827], [3.644, 4.191, 10.493], [3.102, 7.544, 6.455], [7.411, 9.737, 13.269], [9.247, 3.572, 15.852], [2.377, 10.125, 12.556], [6.249, 9.431, 9.824], [0.6, 4.458, 12.568], [1.544, 10.397, 10.137], [10.366, 1.829, 9.338], [6.564, 5.286, 9.356], [4.451, 2.134, 14.335], [1.259, 4.335, 6.046], [4.125, 8.691, 8.59], [1.758, 5.875, 9.832], [7.865, 5.227, 7.262], [2.407, 1.551, 6.322], [2.514, 5.978, 15.462], [5.514, 6.384, 12.176], [0.943, 5.465, 8.469], [9.067, 4.085, 7.341], [7.722, 9.17, 9.304], [4.14, 3.182, 15.526], [0.387, 9.993, 7.871], [7.712, 8.589, 12.133], [0.55, 3.146, 13.581], [1.448, 0.438, 5.626], [10.415, 5.556, 13.534], [4.383, 2.934, 12.921], [7.754, 7.709, 8.56], [8.176, 3.301, 10.372], [8.077, 10.421, 8.326], [6.731, 4.107, 10.503], [4.191, 2.909, 11.3], [0.643, 8.482, 5.689], [5.111, 9.277, 6.25], [0.287, 9.986, 6.248], [4.492, 8.036, 7.133], [2.027, 2.975, 5.588], [0.948, 0.635, 8.873], [1.867, 4.512, 7.549], [7.298, 7.03, 16.933], [8.014, 10.162, 22.898], [6.311, 2.979, 17.108], [4.133, 10.155, 24.384], [5.615, 8.764, 18.971], [9.552, 1.177, 20.313], [8.284, 10.132, 20.805], [1.343, 4.949, 18.052], [1.794, 6.685, 18.976], [3.771, 6.069, 18.616], [4.157, 8.297, 20.364], [0.179, 1.4, 23.995], [1.51, 10.068, 18.38], [6.898, 1.413, 22.615], [8.31, 6.668, 20.808], [3.413, 8.559, 14.497], [5.43, 1.408, 24.008], [5.625, 6.777, 18.158], [2.771, 6.646, 22.904], [3.473, 10.172, 20.861], [1.324, 10.148, 24.422], [6.36, 4.891, 18.9], [4.133, 6.649, 24.386], [0.344, 8.092, 18.142], [1.325, 6.645, 24.422], [8.21, 1.235, 18.683], [6.578, 6.661, 24.436], [1.328, 3.146, 24.422], [1.687, 10.014, 16.391], [4.183, 4.905, 22.42], [0.181, 8.398, 23.999], [4.179, 1.403, 22.423], [0.18, 4.898, 23.998], [1.733, 3.038, 18.775], [2.717, 1.154, 18.831], [4.136, 3.157, 24.377], [5.451, 3.143, 20.629], [6.843, 2.871, 19.208], [9.489, 8.288, 20.329], [0.296, 6.551, 20.329], [4.105, 1.521, 20.291], [2.897, 6.628, 20.798], [9.424, 4.953, 20.131], [9.426, 1.412, 22.411], [2.912, 3.238, 20.618], [9.43, 8.406, 22.415], [4.183, 8.397, 22.426], [9.383, 10.161, 24.369], [5.43, 4.908, 24.01], [8.016, 6.661, 22.904], [2.716, 8.559, 18.928], [6.901, 8.409, 22.618], [6.579, 3.159, 24.43], [6.576, 10.159, 24.427], [4.641, 7.77, 16.705], [4.506, 4.932, 20.275], [5.466, 6.7, 20.402], [1.652, 1.398, 22.607], [9.384, 6.656, 24.377], [8.222, 3.099, 20.756], [8.014, 3.162, 22.899], [2.769, 10.149, 22.905], [6.631, 10.154, 16.315], [6.863, 10.151, 18.256], [9.127, 6.038, 18.348], [9.428, 4.91, 22.414], [1.657, 8.396, 22.614], [6.901, 4.914, 22.62], [1.653, 4.897, 22.609], [0.289, 9.945, 20.176], [9.386, 3.158, 24.371], [5.432, 8.405, 24.013], [2.769, 3.149, 22.9], [9.137, 7.601, 17.215], [9.914, 6.271, 15.901], [5.32, 5.265, 16.483], [8.865, 0.807, 16.156], [8.439, 8.86, 18.558], [0.21, 1.319, 18.577], [0.247, 3.346, 20.119], [5.713, 1.059, 19.171], [0.929, 8.397, 13.997], [9.107, 8.569, 15.496], [9.546, 2.203, 17.154], [7.71, 4.828, 16.777], [2.071, 5.082, 12.326], [7.454, 0.443, 14.754], [8.602, 1.737, 13.886], [0.862, 4.566, 15.734], [9.984, 7.386, 14.234], [3.392, 0.952, 14.556], [2.102, 10.032, 14.496], [8.702, 3.589, 18.325], [3.905, 3.504, 18.192], [4.041, 6.956, 15.182], [0.933, 2.689, 16.814], [8.776, 7.59, 12.828], [4.076, 6.524, 11.368], [5.214, 6.348, 13.766]]}, "run_times": ["melt and quench of 2 cells with the learned potential PET-MAD, 64 runs (170 atoms): 2,291 to 6,774 s each on 4 vCPUs (AMD EPYC, Intel Xeon).", "r²SCAN relaxation, 128 runs (170 atoms): 118 to 1,296 s each on 16 vCPUs (AMD EPYC, Intel Xeon).", "HSE06 single point, 4 runs (170 atoms): 442 to 1,157 s each on 16 vCPUs (AMD EPYC)."]}